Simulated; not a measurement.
{"formula": "BaMg3GeN4", "space_group": "Cm", "property": "dielectric response", "method": {"name": "r²SCAN perturbation theory, at 0 K", "program": "dft", "known_error": "In our tests against measurements, in r²SCAN, electronic permittivities of main-group and closed-shell compounds were typically 4% too high (65 crystals), and static ones under 20 were 4% off (85, mostly measured at room temperature)."}, "notes": ["The indices and the reflectance, at normal incidence, hold well below the gap and above the vibrations, and the polarisability is by Clausius and Mossotti's relation. A single permittivity is a mean over directions, and the single index and the reflectance follow from the mean electronic permittivity. The principal indices are listed lowest first, and the birefringence is their spread.", "Tensors have x along a and y in the plane of a and b, and a Born tensor is that of the atom at its site's listed position, with a row for each direction of the field. An element's sites are numbered in the structure's order.", "The listed frequencies are harmonic, at Γ and transverse, with each degenerate set given once. Stability away from Γ wasn't calculated.", "The static permittivity is for a cell that keeps its shape, so it leaves out any part from a piezoelectric strain.", "The remaining notes are on the crystal's structure and ground state.", "The gap in r²SCAN is typically 20 to 30% too narrow, by our tests."], "caution": "Some of these results are doubtful; see the notes after them.", "structure": {"cell": {"a": 11.927, "b": 3.425, "c": 8.448, "beta": 134.58}, "sites": [["Ba", "2a", 0, 0, 0], ["Mg", "2a", 0.1858, 0, 0.5604], ["Mg", "2a", 0.3807, 0, 0.202], ["Mg", "2a", 0.6517, 0, 0.8329], ["Ge", "2a", 0.8116, 0, 0.4483], ["N", "2a", 0.259, 0, 0.8624], ["N", "2a", 0.4059, 0, 0.6244], ["N", "2a", 0.6205, 0, 0.3739], ["N", "2a", 0.7862, 0, 0.2087]], "relaxed_in": "r²SCAN", "starting_structure": "a calculated one, made by putting other elements into a structure from the Materials Project or the Crystallography Open Database and relaxing it with the learned potential PET-OMat"}, "values": {"static_permittivity": 15.9, "electronic_permittivity": 5.58, "ionic_permittivity": 10.4, "refractive_index": 2.36, "principal_refractive_indices": [2.335, 2.368, 2.387], "birefringence": 0.052, "reflectance_below_the_gap": 0.164, "electronic_polarisability_Å3_per_formula_unit": 17.7, "static_permittivity_tensor": [[15.0, 0, -0.6], [0, 17.4, 0], [-0.6, 0, 15.5]], "electronic_permittivity_tensor": [[5.56, 0, 0.07], [0, 5.7, 0], [0.07, 0, 5.5]], "born_charges_e": [{"site": "Ba", "mean": 2.86, "tensor": [[2.74, 0, 0.32], [0, 2.87, 0], [0.21, 0, 2.97]]}, {"site": "Mg1", "mean": 1.72, "tensor": [[1.79, 0, -0.19], [0, 1.63, 0], [-0.3, 0, 1.74]]}, {"site": "Mg2", "mean": 1.86, "tensor": [[2.18, 0, 0.07], [0, 1.64, 0], [-0.18, 0, 1.75]]}, {"site": "Mg3", "mean": 1.84, "tensor": [[1.81, 0, -0.21], [0, 1.64, 0], [0.11, 0, 2.08]]}, {"site": "Ge", "mean": 2.94, "tensor": [[2.8, 0, -0.16], [0, 3.79, 0], [-0.06, 0, 2.22]]}, {"site": "N1", "mean": -2.85, "tensor": [[-2.96, 0, 0.05], [0, -2.85, 0], [0, 0, -2.75]]}, {"site": "N2", "mean": -2.88, "tensor": [[-2.19, 0, 0.02], [0, -3.93, 0], [-0.07, 0, -2.52]]}, {"site": "N3", "mean": -2.76, "tensor": [[-3.22, 0, -0.38], [0, -2.45, 0], [-0.1, 0, -2.61]]}, {"site": "N4", "mean": -2.72, "tensor": [[-2.93, 0, 0.48], [0, -2.35, 0], [0.4, 0, -2.88]]}], "infrared_active_frequencies_cm-1": [89, 118, 128, 175, 196, 227, 260, 271, 278, 299, 322, 345, 392, 421, 429, 476, 492, 521, 534, 546, 555, 588, 654, 739], "permittivity_that_each_adds": [1.5, 1.26, 1.03, 0.27, 0.44, 0.71, 0.12, 0.33, 0.01, 0.31, 0.32, 0.11, 1.18, 0.31, 0.33, 0.3, 0.23, 0.07, 0.28, 0.27, 0.31, 0.43, 0.17, 0.06], "other_optical_frequencies_cm-1": [], "highest_polar_longitudinal_frequency_cm-1": 769}, "ground_state": {"method": "r²SCAN", "program": "dft", "energy_above_hull_meV_per_atom": 17, "magnetic_order": "none"}, "notes_on_the_results": {"notes": ["The k-mesh may be coarse for the vibrations. It wasn't refined further, since a small error in their forces would change the static permittivity by under 4%.", "Of the 10.4 that the ions add to the mean permittivity, 1.50 comes from the vibration at 89 cm⁻¹ (kinetic energy 59% Ba, 18% Ge, 12% Mg and 10% N), 1.26 from that at 118 cm⁻¹ (54% Ba, 24% Ge and 12% N) and 1.18 from that at 392 cm⁻¹ (90% N). The polar vibrations' mean frequency, weighted by what each adds and taken over inverse squares, is 159 cm⁻¹.", "The lowest optical vibration's kinetic energy is 59% Ba, 18% Ge, 12% Mg and 10% N, and the highest one's 92% N."]}, "run_times": {"this_property": ["r²SCAN DFPT Γ-point phonons, permittivity and Born charges with their ground state (9 atoms, 144 k-points, further k-points of its own for the field's response): 43 s on 16 vCPUs (Intel Xeon)."]}}